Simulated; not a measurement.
{"formula": "H5BNCl", "space_group": "Cmc2_1", "property": "band gap", "method": {"name": "HSE06, without phonons or spin–orbit coupling, but for the values that name the coupling", "program": "dft", "known_error": "In our tests on crystals of molecules or rare-gas atoms, HSE06's gap was 2 to 4.6 eV narrower than our G₀W₀'s and 3.8 narrower than one measured band gap, though 0.3 above one edge of absorption."}, "notes": ["HSE06's band edges were sought on its k-mesh, at points where the ground state's bands lie at or near their edges, and where its own levels pointed to a narrower gap. So a place that symmetry doesn't fix is usually taken from those bands, and is only rough.", "Coordinates of k are in the reciprocal axes of the conventional cell."], "values": {"band_gap_eV": 7.2, "gap_type": "indirect", "valence_top_at": "near k = (0, 0.39, 0)", "conduction_bottom_at": "zone-boundary point k = (0, 0, 0.5)", "least_direct_gap_eV": 7.38, "least_direct_gap_at": "near k = (0, 0.14, 0.29)", "band_gap_with_spin_orbit_eV": 7.2}, "structure": {"cell": {"a": 6.577, "b": 5.841, "c": 8.111}, "sites": [["N", "4a", 0, 0.0982, 0], ["H", "4a", 0, 0.2152, 0.0938], ["H", "8b", 0.1256, 0.131, 0.9295], ["H", "8b", 0.1539, 0.1811, 0.6504], ["B", "4a", 0, 0.1505, 0.5736], ["Cl", "4a", 0, 0.357, 0.3897]], "relaxed_in": "r²SCAN+rVV10", "starting_structure": "a measured one from the Crystallography Open Database"}, "ground_state": {"method": "r²SCAN+rVV10", "program": "dft", "energy_above_hull_meV_per_atom": 25, "band_gap_eV": 6.25, "magnetic_order": "none"}, "notes_on_the_results": {"notes": ["Spin–orbit coupling doesn't change the gap in r²SCAN on this structure, and so is taken not to change HSE06's.", "The remaining notes are on the crystal's structure and ground state.", "Its volume ends 5% smaller than in the measured structure from which it began. The calculation leaves out thermal and zero-point expansion."]}, "run_times": {"this_property": ["HSE06 single point with band energies (16 atoms, 63 k-points, bands at 8 k-points): 11 s on 16 vCPUs (AMD EPYC).", "r²SCAN single point, 2 runs (16 atoms): 11 s (72 k-points) and 16 s (288 k-points) on 4 vCPUs (Intel Xeon).", "r²SCAN single point with band energies, 3 runs (16 atoms, 72 k-points): from 5 s (bands at 25 k-points) to 19 s (bands at 101 k-points) on 4 vCPUs, summing to 31 s.", "r²SCAN+SOC single point with band energies (16 atoms, 72 k-points, with a search for the band edges over many further k-points): 14 s on 16 vCPUs (AMD EPYC).", "Together these used 11 vCPU-minutes.", "Of these, the runs added for a study of the band edges with spin–orbit coupling (methods run: r²SCAN, r²SCAN+SOC) used 7.6 vCPU-minutes.", "A calculation may also rest on runs that weren't added for it."]}}